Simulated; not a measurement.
{"film": "Ni2Si", "face": "δ-Ni₂Si(100)", "precursor": "Ni(CH2CHCH2)Cp", "co_reactants": ["SiH4", "H2"], "abbreviations": {"CpH": "cyclopentadiene, C5H6", "Cp": "cyclopentadienyl, C5H5"}, "about": "A calculated cycle of thermal atomic layer deposition (ALD), in growth on one face of the film itself, so it says nothing of nucleation on another material. Its values are calculated, and use a measurement only where they say so. The precursor and the process may never have been tried, and volatility wasn't calculated. * marks an adsorbed species, (g) a gas and (s) a solid. Formulas show which atoms are joined, and no multiple bonds.", "caveat": "In rev-vdW-DF2's tests of this slab with Cl, CO and an adatom, a finer k-mesh than the energies' moved an energy of adsorption by up to 0.007 eV (0.5%), a wider cell (where the site was the same) by 0.009 eV (0.7%), and more held layers by 0.07 eV (5.0%), where the percentages are of those energies' mean size. The film is taken to be this form of the crystal, though it may grow in another, or be amorphous.", "series": ["Thermal ALD on δ-Ni₂Si(100) with SiH4 and then H2, in which the metal's precursor changes", "Thermal ALD on δ-Ni₂Si(100) from Ni(CH2CHCH2)Cp, in which the co-reactant changes", "Thermal ALD from Ni(CH2CHCH2)Cp and SiH4 and then H2, in which the film or its face changes"], "conditions": "Ni(CH2CHCH2)Cp at 10 Pa for 2 s, then SiH4 at 100 Pa for 10 s, then H2 at 100 Pa for 10 s, each followed by 5 s in vacuum.", "method": {"slab": "The slab was cut from the crystal at rev-vdW-DF2's lattice (a = 5.016, b = 3.715, c = 7.040 Å), and is 6.9 Å thick, with its lowest 44% of atoms held and Ni outermost. In rev-vdW-DF2 it had the lowest surface energy, by only 1 to 3%, of 57 endings of 9 low-index faces that aren't polar, each in its smallest cell, at chemical potentials midway between those of the film's equilibria with its two neighbouring solids.", "dft": "Plane-wave PAW DFT in our DFT code. Each adsorbed fragment and each step was calculated alone on a slab about 11 to 14 Å wide. Learned potentials proposed poses and paths, and rev-vdW-DF2 gave the structures and the adsorbates' harmonic vibrations. r²SCAN+rVV10, optB88-vdW and RPBE are single points on those. optB88-vdW is close kin to rev-vdW-DF2, so their agreement shows little. RPBE has no dispersion, and can leave a molecule unbound on those structures, which acts as a false barrier to its landing, so its kinetics means little for bulky precursors.", "network": "The steps were listed by rule: the loss of each ligand, the scissions of small fragments, chosen transfers of H and of ligands, and the ways to volatile products. A step outside that list may be faster. A metal complex or silane that any of our cycles doses is taken only in the pose in which it lands, even where a step makes it on the face. Some have a form that is lower by 0.2 to about 2 eV, so such a step can be far too slow. A larger ligand breaks down only by the one or two routes that a rough search with the learned potential PET-MAD found easiest, and takes H in one order. That choice matters: for one Ru precursor, adding other cycles' carbon fragments cut the growth 7 to 600 times, and the precursor's own deposition thousands of times.", "rates": "Harmonic transition-state theory, on the adsorbates' own modes less a saddle's lowest, with those under 50 cm⁻¹ raised to that, and ideal gases with their full entropy. There's no tunnelling, and equivalent paths count once. Diffusion and a molecule's landing in its adsorbed state are assumed to have no barrier. An atom joins or leaves a solid, with no barrier, as a bare adatom. On a flat face a lone one usually lies well above the solid, so the last ligand may leave more easily at a real step or island. A metal atom can also do so with one of the face's O, as at a kink, and in a further run with one halogen. Either can give etching, which may or may not be real. Where DFT's layers of a compound film's own elements, or of Al or Zn, gather into islands, atoms also pass straight between those and the solids, which can speed etching as well as growth, though a step's values are a lone adatom's. Other atoms first have to leave theirs.", "simulation": "Our own mean-field rate equations, with 15 sites a nm² and nothing fitted to measurements, ran from the clean face for up to 100 cycles. Residues can go on building up for thousands, so even a growth that isn't marked as still changing may later fall, or stop. By-products never return, one with a metal, Si or B but no C or H leaves no faster than its vapour pressure in that functional allows (where it isn't also a reactant, and the calculated solids and 100 Pa of O2 can make it up; RPBE's is often many powers of ten above the others', and can give false etching), and the face keeps its structure. In a cycle, residues stay on top and block the face, and a solid that their chemical potentials favour is only noted. The precursor was also run by itself, on the steps that all its cycles on this face share, and once more with its metal's carbides, nitrides, oxides and phosphides free to grow and one atomic layer of the film within reach. Any carbon of its own can also become graphite, with no barrier, in a third such run, and in no other. In those three its own O, and its N except on a nitride, are crowded as its other fragments are. No other solid has a surface of its own, so the model can miss the growth of an oxide that ends a real window. The cycles ended sooner only where they repeated exactly, or were very slow to integrate. Any others are marked as still changing if their deposit varied by over 5% plus 0.005 atoms a nm² in the last 30, unless they swing. A swing's mean can depend on the time steps. The metal and each calculated compound of the film's two elements can grow, with no barrier to nucleation or to mixing, though a bare metal atom reaches a compound only through its pure solid, and one atomic layer of the earlier film can react in each cycle, or in the whole of a reactant's run by itself. Many windows rest on that depth. Si or B that nothing takes up stays adsorbed, so its dose limits itself by assumption. Bare foreign adatoms that are under 1e-20 a site name no solid, unless the face also holds islands of them, or bare carbon chains.", "crowding": "A fragment's binding weakens as in DFT's layers of it, or of one with the same two or more atoms other than H, and steeply beyond the densest, which a small cell can make too sharp for a large ligand. Any other, and NH3, is raised by the layer's spreading pressure times its van der Waals footprint, and if it's volatile by at most its binding. Any attraction in DFT's layers is left out, unless single atoms gather into islands. A gas with a calculated vapour pressure counts as volatile above 1e-4 Pa, a sharp switch that can itself start or stop the growth. Only this cycle's own layers lend their curves, so another cycle on this face may crowd the same fragment differently. A molecule that may lie on top of the layer takes almost no room, so one that evaporates slowly can pile up past a layer. A metal complex's saddle is raised as its reactants are, and any other by the mean of its two sides. There are no hydrogen bonds between unlike species, so NH3 and H2O are hindered too much. In 5678 of our rev-vdW-DF2 calculations of a fragment or a saddle in a layer of another, made after this rule was chosen, the mean rise was 0.52 eV, and 0.80 eV by this rule, whose mean error was 0.50 eV (77% of the rises' mean size). 40% of those layers were of O, CO, Cl or F, and 75% on pure metals. A full layer can jam, since a step's products need their whole size in it, which can give a false lack of growth. Growth can be very sensitive to those sizes: making one residue 7% smaller cut one cycle's a hundredfold, and giving fragments that differ only in H their own sizes, in place of one, moved some onsets by over 200 K, in several functionals alike. The model also assumes that H crowds only H, that bare metal atoms crowd only each other, that a co-reactant's own O, N, halogen, Si, B, Al or Zn species crowd only each other (but for O beside a halide or oxide precursor), and that all the rest crowd each other. In DFT's layers those groups do crowd each other. The assumption stands in for a real layer's defects and for reactions on top of it, so the groups' amounts can add up to more than a real face holds. One further run has a single group. Where a layer was calculated in two cells, and its lone fragment binds more strongly in the wider one than in the narrower, that gain is left out, as is any smaller repulsion."}, "checks_against_measurements": ["This model missed our pass mark against published processes (70% of each outcome right, and temperatures within 50 K, better than guessing their median and 75% in order). So did an earlier version, whose cases guided its changes. It ran at its own doses, on flat faces, and is fitted to no case, but wasn't built blind to any. Growth counted, self-limited or not, at any temperature that the paper tried, unless one foreign solid stayed favoured. The figures are rev-vdW-DF2's. Its new cases are too few for a pass. Of 6 processes that grew the metal, it grew it in 3, but all of those are just old cases with one more dose. In 6 that grew an oxide or a nitride, it grew no metal, but nothing else either. For 7 precursors, its temperatures of decomposition were a mean 219 K from the published ones (42% of the absolute temperature; +162 K with its sign), or 120 K (23%; +40 K) if their carbon can become graphite, against 85 K for guessing their median. Many of the published ones are only upper bounds, and one is disputed. On the old cases, which are no test of the changes, it grew the metal in 19 of the 24 that did (RPBE in 4, and rev-vdW-DF2 in 2 if every adsorbate crowds every other), and wrongly in 3 of the 11 that didn't. It was off by 78 K (16%; +58 K) in 18 lowest reported temperatures of growth, against 47 K for guessing, and by 267 K (50%; +255 K) in 8 of decomposition, or 126 K (24%; +37 K) with graphite, against 86 K. Temperatures outside 50 to 650 °C count as those ends, and without graphite 9 of the 15 precursors didn't decompose below 650 °C. Most of the processes that grew the metal burn the ligands of Ru, Rh or Ir, and none confirms the model's growth from a chloride, or of a silicide or an aluminide.", "Against the tabulated enthalpies of 26 whole reactions of 12 precursors (halides, carbonyls and RuO₄), for each molecule of precursor, the mean absolute error was 1.57 eV (47% of the mean size) in rev-vdW-DF2, 1.59 (47%) in r²SCAN+rVV10, 1.94 (57%) in optB88-vdW and 1.76 (52%) in RPBE. Every one was too far uphill in every method, so the methods' spread doesn't show this error. VASP repeated three of them in all but RPBE, and was a further 0.05 to 0.36 eV uphill (2% to 13% of the error). In rev-vdW-DF2, 93 differences between them of over 0.3 eV (5.1 on average) were 15% off, and 95% had the right sign. So rev-vdW-DF2 missed our pass mark (0.5 eV and 15%). For 3 that burn two precursors' ligands, the mean absolute error was 5.53 eV (8.9% of the mean size) in rev-vdW-DF2, 4.46 (7.1%) in r²SCAN+rVV10, 5.67 (9.1%) in optB88-vdW and 4.88 (7.8%) in RPBE. So rev-vdW-DF2 missed our pass mark (the same).", "Against 15 barriers of small molecules on Ru, Rh, Ir and NiAl, derived from measurements (three are those of functionals that match molecular beams, one of them RPBE), the mean absolute error was 0.41 eV (46% of the mean size) in rev-vdW-DF2, 0.50 (55%) in r²SCAN+rVV10, 0.35 (39%) in optB88-vdW and 0.16 (18%) in RPBE. On average rev-vdW-DF2 put the 7 from the gas 0.56 eV (77%) too low, the 5 splittings on the surface 0.29 eV (31%) too low and the 3 recombinations 0.28 eV (22%) too high. In rev-vdW-DF2, 29 differences between them of over 0.2 eV (0.87 on average) were 58% off, and 86% had the right sign. So rev-vdW-DF2 missed our pass mark (0.2 eV and 25%, with differences under 50% off and 85% right in sign). RPBE met it. Trends between faces are barely tested. No measured case had a halogen, a precursor or a large ligand, or was on Mo or a silicide.", "Against 9 binding energies of H, O and small molecules on Ru, Rh and Ir, derived from measurements, the mean absolute error was 0.33 eV (29% of the mean size) in rev-vdW-DF2, 0.49 (43%) in r²SCAN+rVV10, 0.33 (29%) in optB88-vdW and 0.29 (25%) in RPBE. In rev-vdW-DF2, all of them were too strong. RPBE's error is mostly that of NH₃ and two alkanes, which it binds too weakly or not at all. In rev-vdW-DF2, 7 differences between them of over 0.2 eV (0.61 on average) were 25% off, and 100% had the right sign. So rev-vdW-DF2 missed our pass mark (0.2 eV and 25%, with differences under 50% off and 85% right in sign). Trends between faces are barely tested. No measured case had a halogen, a precursor or a large ligand, or was on Mo or a compound."], "this_network": {"fragments": 64, "steps": {"with a saddle": 93, "with no saddle on their lowest proposed path": 1, "with an estimated top": 1}, "layers": 13}, "how_steps_are_given": "Each functional's list is the reaction energy and the barrier (electronic, in eV), and log10 of the rate constant per second at 200, 300 and 400 °C. All are for the bare face, and count from reactants that lie apart, so crowding changes them. A rate is the constant times each reactant's coverage, and a landing's is for one site at its dose's pressure. The bonds and the prefactor are rev-vdW-DF2's, and the prefactor goes with the electronic barrier at 300 °C. The lists of fastest steps rank only scissions, chosen transfers and desorption, and not additions or most other reverse steps, which may be faster.", "cycle": {"simulation": "rev-vdW-DF2's at 225 °C", "outcome": "self-limited growth, off the film's composition", "its last cycle's balance for each Ni atom, to two figures, without traces but with side reactions, which an endless supply of gas can make huge": "Ni(CH2CHCH2)Cp(g) + 2 SiH4(g) → NiSi2(s) + 0.99 CpH(g) + CH3CHCH2(g) + 3 H2(g)", "route": "One closed route along that cycle's net flows, for one unit of NiSi2. Others run beside it, so its net reaction needn't be the balance. On balance this route takes up no H2.", "net": {"reaction": "Ni(CH2CHCH2)Cp(g) + 2 SiH4(g) → NiSi2(s) + CpH(g) + CH3CHCH2(g) + 3 H2(g)", "electronic energy, and free energy at 200, 300 and 400 °C with each gas at 1 bar, in eV": {"rev-vdW-DF2": [-2.41, -3.49, -3.72, -3.96], "r²SCAN+rVV10": [-2.41, -3.49, -3.72, -3.95], "optB88-vdW": [-2.14, -3.22, -3.45, -3.68], "RPBE": [-2.05, -3.13, -3.36, -3.59]}, "agreement": "The functionals agree on the sign at 300 °C, where they differ by up to 0.36 eV, or 10% of its mean size.", "by_other_methods": {"about": "Enthalpy at 298 K, partly from measurement. The gases and the solid's free atoms are in each method, in Gaussians, with rev-vdW-DF2's vibrations. The atoms condense by their elements' measured enthalpies of sublimation (CRC Handbook, 2000), and a compound forms from its elements in rev-vdW-DF2. It has no spin–orbit coupling, whose lowering of a heavy atom would put deposition further downhill. No rate or simulation uses it. Against the tabulated enthalpies of 12 reductions of gaseous halides and oxides by H₂, the mean absolute error was 0.46 eV (20% of the mean size) in ωB97M-V, 0.55 (23%) in ωB97M(2) and 0.35 (15%) in CCSD(T). So ωB97M-V missed our pass mark (0.5 eV and 15%). On the 26 reactions by which the slabs' methods were checked, the mean absolute error was 0.72 eV (21% of the mean size) in ωB97M-V, 0.85 (25%) in ωB97M(2) and 0.32 (9.4%) in CCSD(T). On the 3 that burn ligands, the mean absolute error was 1.68 eV (2.7% of the mean size) in ωB97M-V, 1.68 (2.7%) in ωB97M(2) and 0.32 (2.1%) in CCSD(T) (on the 1 that gave a value). No scored case had Rh or Ir. The double hybrid ωB97M(2) can break down on Ni and Co complexes: it gives 4.0 eV for Ni(CO)4 → Ni + 4 CO, over twice CCSD(T)'s 1.9. No scored case had Co.", "enthalpy_at_25_°C_eV": {"CCSD(T)": -2.11, "ωB97M-V": -2.93, "ωB97M(2)": -0.99}}}, "doses": [{"dose": "Ni(CH2CHCH2)Cp", "sum": "Ni(CH2CHCH2)Cp(g) + 2 Si* → NiSi2(s) + 1/3 CpH(g) + 2/3 cyclo[CCCHCHCH]* + CH3CHCH2(g)", "steps": [{"step": "Ni(CH2CHCH2)Cp(g) → Ni(CH2CHCH2)(Cp)*", "rev-vdW-DF2": [-3.25, 0.0, 3.8, 3.8, 3.7], "r²SCAN+rVV10": [-3.56, 0.0, 3.8, 3.8, 3.7], "optB88-vdW": [-3.1, 0.0, 3.8, 3.8, 3.7], "RPBE": [-1.29, 0.0, 3.8, 3.8, 3.7]}, {"step": "Ni(CH2CHCH2)(Cp)* → Ni(Cp)* + CH2CHCH2*", "rev-vdW-DF2": [-0.4, 0.18, 11.0, 11.3, 11.6], "r²SCAN+rVV10": [-0.34, 0.22, 10.6, 11.0, 11.3], "optB88-vdW": [-0.49, 0.14, 11.4, 11.7, 11.9], "RPBE": [-0.64, 0.14, 11.4, 11.6, 11.9], "bonds_at_the_saddle": "Ni–C 2.07 Å", "log10_prefactor": 12.9}, {"step": "Ni(Cp)* → Ni* + (Cp)*", "rev-vdW-DF2": [0.34, 0.6, 6.6, 7.8, 8.6], "r²SCAN+rVV10": [0.47, 0.65, 6.0, 7.3, 8.2], "optB88-vdW": [0.32, 0.58, 6.8, 7.9, 8.7], "RPBE": [0.31, 0.54, 7.2, 8.2, 9.0], "bonds_at_the_saddle": "Ni–C 2.86 Å", "log10_prefactor": 13.0}, {"step": "(Cp)* → cyclo[CCHCHCHCH]* + H*", "times": "2/3", "rev-vdW-DF2": [0.65, 1.02, 2.5, 4.3, 5.6], "r²SCAN+rVV10": [0.5, 0.87, 4.2, 5.7, 6.7], "optB88-vdW": [0.74, 1.11, 1.6, 3.5, 4.9], "RPBE": [0.62, 1.07, 2.0, 3.9, 5.2], "bonds_at_the_saddle": "C–H 1.82 Å", "log10_prefactor": 13.3}, {"step": "cyclo[CCHCHCHCH]* → cyclo[CCCHCHCH]* + H*", "times": "2/3", "rev-vdW-DF2": [0.2, 0.76, 6.9, 8.1, 8.9], "r²SCAN+rVV10": [0.19, 0.83, 6.1, 7.4, 8.3], "optB88-vdW": [0.21, 0.79, 6.6, 7.8, 8.7], "RPBE": [0.29, 0.81, 6.4, 7.7, 8.5], "bonds_at_the_saddle": "C–H 1.85 Å", "log10_prefactor": 14.8}, {"step": "(Cp)* + H* → CpH*", "times": "1/3", "rev-vdW-DF2": [-0.37, 0.68, 5.1, 6.4, 7.3], "r²SCAN+rVV10": [-0.43, 0.64, 5.4, 6.7, 7.5], "optB88-vdW": [-0.43, 0.73, 4.6, 5.9, 6.9], "RPBE": [-0.46, 0.71, 4.7, 6.1, 7.0], "bonds_at_the_saddle": "C–H 1.59 Å", "log10_prefactor": 12.3}, {"step": "CpH* → CpH(g)", "times": "1/3", "rev-vdW-DF2": [2.15, 2.15, -4.3, -0.4, 2.2], "r²SCAN+rVV10": [2.41, 2.41, -7.1, -2.7, 0.3], "optB88-vdW": [2.06, 2.06, -3.3, 0.3, 2.9], "RPBE": [0.99, 0.99, 8.1, 9.8, 10.9], "log10_prefactor": 18.5}, {"step": "CH2CHCH2* + H* → CH3CHCH2*", "rev-vdW-DF2": [-0.22, 0.45, 8.0, 8.8, 9.4], "r²SCAN+rVV10": [-0.21, 0.44, 8.2, 9.0, 9.6], "optB88-vdW": [-0.3, 0.48, 7.7, 8.6, 9.2], "RPBE": [-0.34, 0.48, 7.7, 8.6, 9.2], "bonds_at_the_saddle": "C–H 1.58 Å", "log10_prefactor": 12.8}, {"step": "CH3CHCH2* → CH3CHCH2(g)", "rev-vdW-DF2": [1.38, 1.38, 3.0, 5.4, 7.0], "r²SCAN+rVV10": [1.55, 1.55, 1.2, 3.9, 5.8], "optB88-vdW": [1.37, 1.37, 3.1, 5.5, 7.1], "RPBE": [0.62, 0.62, 11.1, 12.1, 12.7], "log10_prefactor": 17.5}, {"step": "Ni* → Ni(s)", "reaction_energy_eV": {"rev-vdW-DF2": -0.06, "r²SCAN+rVV10": -0.2, "optB88-vdW": -0.02, "RPBE": 0.08}}, {"step": "1/2 Ni(s) + Si* → 1/2 NiSi2(s)", "times": "2", "reaction_energy_eV": {"rev-vdW-DF2": -0.05, "r²SCAN+rVV10": -0.16, "optB88-vdW": -0.03, "RPBE": 0.04}}]}, {"dose": "SiH4", "sum": "2/3 cyclo[CCCHCHCH]* + 2 SiH4(g) → 2/3 CpH(g) + 3 H2(g) + 2 Si*", "steps": [{"step": "SiH4(g) → SiH4*", "times": "2", "rev-vdW-DF2": [-1.7, 0.0, 5.2, 5.1, 5.1], "r²SCAN+rVV10": [-2.01, 0.0, 5.2, 5.1, 5.1], "optB88-vdW": [-1.55, 0.0, 5.2, 5.1, 5.1], "RPBE": [-1.1, 0.0, 5.2, 5.1, 5.1]}, {"step": "SiH4* → SiH3* + H*", "times": "2", "rev-vdW-DF2": [-0.44, 0.1, 12.1, 12.2, 12.3], "r²SCAN+rVV10": [-0.53, 0.15, 11.6, 11.8, 12.0], "optB88-vdW": [-0.3, 0.09, 12.2, 12.3, 12.4], "RPBE": [-0.38, 0.02, 13.0, 13.0, 13.0], "bonds_at_the_saddle": "Si–H 2.10 Å", "log10_prefactor": 13.1}, {"step": "SiH3* → SiH2* + H*", "times": "2", "rev-vdW-DF2": [0.37, 0.37, 9.9, 10.5, 11.0], "r²SCAN+rVV10": [0.43, 0.43, 9.4, 10.1, 10.7], "optB88-vdW": [0.39, 0.41, 9.6, 10.3, 10.8], "RPBE": [0.35, 0.37, 9.9, 10.5, 11.0], "bonds_at_the_saddle": "Si–H 2.37 Å", "log10_prefactor": 13.8}, {"step": "SiH2* → SiH* + H*", "times": "2", "rev-vdW-DF2": [0.03, 0.34, 10.3, 10.8, 11.2], "r²SCAN+rVV10": [0.02, 0.41, 9.5, 10.2, 10.7], "optB88-vdW": [0.06, 0.37, 9.9, 10.5, 10.9], "RPBE": [-0.06, 0.3, 10.6, 11.1, 11.5], "bonds_at_the_saddle": "Si–H 2.30 Å", "log10_prefactor": 13.8}, {"step": "SiH* → Si* + H*", "times": "2", "rev-vdW-DF2": [-0.02, 0.22, 11.4, 11.7, 12.0], "r²SCAN+rVV10": [0.17, 0.29, 10.7, 11.1, 11.5], "optB88-vdW": [0.01, 0.29, 10.7, 11.2, 11.5], "RPBE": [-0.05, 0.37, 9.9, 10.5, 10.9], "bonds_at_the_saddle": "Si–H 1.91 Å", "log10_prefactor": 13.7}, {"step": "cyclo[CCCHCHCH]* + H* → cyclo[CCHCHCHCH]*", "times": "2/3", "rev-vdW-DF2": [-0.2, 0.56, 7.6, 8.6, 9.4], "r²SCAN+rVV10": [-0.19, 0.64, 6.7, 7.9, 8.8], "optB88-vdW": [-0.21, 0.58, 7.4, 8.4, 9.2], "RPBE": [-0.29, 0.52, 8.0, 9.0, 9.7], "bonds_at_the_saddle": "C–H 1.85 Å", "log10_prefactor": 13.6}, {"step": "cyclo[CCHCHCHCH]* + H* → (Cp)*", "times": "2/3", "rev-vdW-DF2": [-0.65, 0.37, 9.1, 9.8, 10.3], "r²SCAN+rVV10": [-0.5, 0.36, 9.2, 9.9, 10.4], "optB88-vdW": [-0.74, 0.37, 9.2, 9.9, 10.4], "RPBE": [-0.62, 0.44, 8.4, 9.2, 9.8], "bonds_at_the_saddle": "C–H 1.82 Å", "log10_prefactor": 13.1}, {"step": "(Cp)* + H* → CpH*", "times": "2/3", "values": "as above"}, {"step": "CpH* → CpH(g)", "times": "2/3", "values": "as above"}, {"step": "2 H* → H2*", "times": "3", "rev-vdW-DF2": [-0.04, 0.4, 9.3, 10.1, 10.7], "r²SCAN+rVV10": [-0.05, 0.37, 9.7, 10.4, 10.9], "optB88-vdW": [-0.09, 0.4, 9.4, 10.2, 10.7], "RPBE": [-0.01, 0.47, 8.7, 9.6, 10.2], "bonds_at_the_saddle": "H–H 1.59 Å", "log10_prefactor": 13.7}, {"step": "H2* → H2(g)", "times": "3", "rev-vdW-DF2": [0.58, 0.58, 9.0, 9.9, 10.6], "r²SCAN+rVV10": [0.73, 0.73, 7.4, 8.6, 9.5], "optB88-vdW": [0.52, 0.52, 9.7, 10.5, 11.1], "RPBE": [0.37, 0.37, 11.2, 11.7, 12.1], "log10_prefactor": 15.0}]}]}, "competing_reactions": {"fastest_steps_of_each_reactant_and_ligand": {"Ni(CH2CHCH2)(Cp)*": [{"step": "Ni(CH2CHCH2)(Cp)* → Ni(CH2CHCH2)* + (Cp)*", "rev-vdW-DF2": [-0.08, 0.27, 10.8, 11.3, 11.7], "r²SCAN+rVV10": [-0.08, 0.26, 11.0, 11.4, 11.7], "optB88-vdW": [-0.08, 0.28, 10.7, 11.2, 11.6], "RPBE": [-0.21, 0.19, 11.7, 12.1, 12.3], "bonds_at_the_saddle": "Ni–C 3.15 Å", "log10_prefactor": 13.7}, {"step": "Ni(CH2CHCH2)(Cp)* → Ni(Cp)* + CH2CHCH2*", "values": "as above"}, {"step": "Ni(CH2CHCH2)(Cp)* → Ni(CH2CHCH)(Cp)* + H*", "rev-vdW-DF2": [0.17, 0.45, 9.5, 10.0, 10.4], "r²SCAN+rVV10": [0.12, 0.44, 9.6, 10.1, 10.5], "optB88-vdW": [0.26, 0.53, 8.6, 9.3, 9.8], "RPBE": [0.23, 0.53, 8.6, 9.3, 9.8], "bonds_at_the_saddle": "C–H 1.66 Å", "log10_prefactor": 14.0}, {"step": "Ni(CH2CHCH2)(Cp)* → Ni(CH2CHCH2)Cp(g)", "rev-vdW-DF2": [3.25, 3.25, -15.7, -9.7, -5.5], "r²SCAN+rVV10": [3.56, 3.56, -19.0, -12.4, -7.8], "optB88-vdW": [3.1, 3.1, -14.1, -8.4, -4.4], "RPBE": [1.29, 1.29, 5.2, 7.6, 9.2], "log10_prefactor": 18.9}], "SiH4*": [{"step": "SiH4* → SiH3* + H*", "values": "as above"}, {"step": "SiH4* → SiH4(g)", "rev-vdW-DF2": [1.7, 1.7, -2.0, 1.0, 3.2], "r²SCAN+rVV10": [2.01, 2.01, -5.3, -1.7, 0.8], "optB88-vdW": [1.55, 1.55, -0.4, 2.4, 4.3], "RPBE": [1.1, 1.1, 4.4, 6.3, 7.6], "log10_prefactor": 16.0}], "H2*": [{"step": "H2* → 2 H*", "rev-vdW-DF2": [0.04, 0.44, 9.3, 10.0, 10.5], "r²SCAN+rVV10": [0.05, 0.41, 9.6, 10.2, 10.7], "optB88-vdW": [0.09, 0.48, 8.9, 9.6, 10.2], "RPBE": [0.01, 0.48, 8.9, 9.7, 10.2], "bonds_at_the_saddle": "H–H 1.59 Å", "log10_prefactor": 13.9}, {"step": "H2* → H2(g)", "values": "as above"}], "CH2CHCH2*": [{"step": "CH2CHCH2* → CH2CHCH* + H*", "rev-vdW-DF2": [0.63, 0.92, 4.5, 5.9, 7.0], "r²SCAN+rVV10": [0.54, 0.92, 4.5, 5.9, 7.0], "optB88-vdW": [0.7, 0.98, 3.8, 5.3, 6.5], "RPBE": [0.73, 1.1, 2.5, 4.3, 5.6], "bonds_at_the_saddle": "C–H 1.99 Å", "log10_prefactor": 14.0}, {"step": "CH2CHCH2* → CH2CCH2* + H*", "rev-vdW-DF2": [0.74, 1.2, 1.6, 3.5, 4.9], "r²SCAN+rVV10": [0.72, 1.16, 2.0, 3.9, 5.2], "optB88-vdW": [0.85, 1.36, -0.1, 2.1, 3.7], "RPBE": [0.84, 1.43, -0.9, 1.5, 3.1], "bonds_at_the_saddle": "C–H 1.89 Å", "log10_prefactor": 14.1}, {"step": "CH2CHCH2* → CH2CH* + CH2*", "rev-vdW-DF2": [0.84, 1.21, 0.1, 2.2, 3.8], "r²SCAN+rVV10": [0.72, 1.18, 0.4, 2.5, 4.0], "optB88-vdW": [0.83, 1.28, -0.6, 1.6, 3.3], "RPBE": [0.9, 1.32, -1.1, 1.3, 2.9], "bonds_at_the_saddle": "C–C 2.10 Å", "log10_prefactor": 12.9}], "(Cp)*": [{"step": "(Cp)* → cyclo[CCHCHCHCH]* + H*", "values": "as above"}, {"step": "(Cp)* → CHCHCHCHCH*", "rev-vdW-DF2": [0.86, 1.07, 1.0, 2.9, 4.3], "r²SCAN+rVV10": [0.86, 1.11, 0.6, 2.6, 4.0], "optB88-vdW": [0.87, 1.1, 0.7, 2.7, 4.1], "RPBE": [0.92, 1.13, 0.4, 2.4, 3.9], "bonds_at_the_saddle": "C–C 2.09 Å", "log10_prefactor": 12.4}]}, "the_precursor_alone": {"about": "One dose and purge of the precursor on the clean face at 400 °C, in rev-vdW-DF2's simulation.", "gases_given_off_less_taken_up_per_nm2": {"H2(g)": 5.1, "Ni(CH2CHCH2)Cp(g)": -2.6, "CpH(g)": 0.13, "CH3CHCH2(g)": 0.086}, "left_on_each_nm2": {"CHCHC*": 2.2, "cyclo[CCCHCHCH]*": 1.6, "Ni*": 1.5, "cyclo[CH(Si)CHCHCHCH]*": 0.99}, "one_of_its_routes": "Ni(CH2CHCH2)Cp(g) → Ni* + cyclo[CCCHCHCH]* + CHCHC* + 5/2 H2(g)", "steps": [{"step": "Ni(CH2CHCH2)Cp(g) → Ni(CH2CHCH2)(Cp)*", "values": "as above"}, {"step": "Ni(CH2CHCH2)(Cp)* → Ni(CH2CHCH)(Cp)* + H*", "values": "as above"}, {"step": "Ni(CH2CHCH)(Cp)* → Ni(Cp)* + CH2CHCH*", "rev-vdW-DF2": [0.05, 0.38, 9.3, 10.0, 10.5], "r²SCAN+rVV10": [0.09, 0.4, 9.1, 9.9, 10.4], "optB88-vdW": [-0.05, 0.37, 9.4, 10.1, 10.6], "RPBE": [-0.13, 0.35, 9.7, 10.3, 10.8], "bonds_at_the_saddle": "Ni–C 2.66 Å", "log10_prefactor": 13.4}, {"step": "Ni(Cp)* → Ni(cyclo[CCHCHCHCH])* + H*", "rev-vdW-DF2": [0.58, 0.79, 6.1, 7.2, 8.1], "r²SCAN+rVV10": [0.54, 0.74, 6.5, 7.6, 8.4], "optB88-vdW": [0.72, 0.96, 4.2, 5.8, 6.8], "RPBE": [0.68, 0.96, 4.2, 5.7, 6.8], "bonds_at_the_saddle": "C–H 1.91 Å", "log10_prefactor": 14.2}, {"step": "Ni(cyclo[CCHCHCHCH])* → Ni* + cyclo[CCHCHCHCH]*", "rev-vdW-DF2": [0.41, 0.71, 4.7, 6.1, 7.0], "r²SCAN+rVV10": [0.43, 0.78, 4.0, 5.4, 6.5], "optB88-vdW": [0.34, 0.64, 5.4, 6.7, 7.5], "RPBE": [0.25, 0.64, 5.5, 6.7, 7.6], "bonds_at_the_saddle": "Ni–C 3.31 Å", "log10_prefactor": 12.3}, {"step": "cyclo[CCHCHCHCH]* → cyclo[CCCHCHCH]* + H*", "values": "as above"}, {"step": "CH2CHCH* → CHCHCH* + H*", "rev-vdW-DF2": [0.05, 0.55, 8.5, 9.3, 9.8], "r²SCAN+rVV10": [-0.02, 0.56, 8.3, 9.1, 9.7], "optB88-vdW": [0.14, 0.6, 7.9, 8.8, 9.5], "RPBE": [0.14, 0.66, 7.2, 8.3, 9.0], "bonds_at_the_saddle": "C–H 1.71 Å", "log10_prefactor": 14.1}, {"step": "CHCHCH* → CHCHC* + H*", "rev-vdW-DF2": [0.21, 0.65, 7.5, 8.5, 9.3], "r²SCAN+rVV10": [0.17, 0.62, 7.8, 8.8, 9.4], "optB88-vdW": [0.32, 0.76, 6.3, 7.5, 8.4], "RPBE": [0.3, 0.79, 6.0, 7.2, 8.2], "bonds_at_the_saddle": "C–H 1.74 Å", "log10_prefactor": 14.2}, {"step": "2 H* → H2*", "times": "5/2", "values": "as above"}, {"step": "H2* → H2(g)", "times": "5/2", "values": "as above"}]}, "by_thermodynamics": {"about": "Each reactant's most favourable overall reaction by itself or with the film, whatever its rate, among the calculated solids and this network's gases, by rev-vdW-DF2's free energy at 300 °C.", "Ni(CH2CHCH2)Cp": {"reaction": "12/7 Ni2Si(s) + Ni(CH2CHCH2)Cp(g) → 1/7 Ni31Si12(s) + 11/2 C(s) + 5/2 CH4(g)", "electronic energy, and free energy at 200, 300 and 400 °C with each gas at 1 bar, in eV": {"rev-vdW-DF2": [-4.57, -5.32, -5.46, -5.59], "r²SCAN+rVV10": [-4.67, -5.41, -5.55, -5.68], "optB88-vdW": [-4.69, -5.43, -5.57, -5.7], "RPBE": [-3.77, -4.51, -4.65, -4.78]}, "agreement": "The functionals agree on the sign at 300 °C, where they differ by up to 0.92 eV, or 17% of its mean size."}, "SiH4": {"reaction": "Ni2Si(s) + SiH4(g) → 2 NiSi(s) + 2 H2(g)", "electronic energy, and free energy at 200, 300 and 400 °C with each gas at 1 bar, in eV": {"rev-vdW-DF2": [-0.6, -1.09, -1.18, -1.27], "r²SCAN+rVV10": [-0.51, -1.0, -1.09, -1.19], "optB88-vdW": [-0.48, -0.97, -1.06, -1.16], "RPBE": [-0.32, -0.81, -0.9, -0.99]}, "agreement": "The functionals agree on the sign at 300 °C, where they differ by up to 0.28 eV, or 26% of its mean size."}, "H2": "none"}, "decomposition_in_the_gas": {"method": "Single points in Gaussian bases in our DFT code, on PBE0-D3(BJ) structures, for the single steps that a search with the learned potential OrbMol-v2 found likeliest. Saddles have transition-state theory's rates, and bonds that break without one a ceiling, from rejoining at every collision. The rates are for 10 Pa of the vapour in 100 Pa of N2, and are forward ones alone, so less is lost where the products rejoin. Surfaces, chains and routes of several steps aren't counted, and can be far faster. Against 5 measured rates of silanes' and aluminium alkyls' eliminations at high pressure, the rates were off by a mean factor of 18.1 in ωB97M-V, 19.8 in PBE0-D3(BJ) and 86.0 in r²SCAN-D4. As free-energy barriers, in ωB97M-V, 8 differences between them of over 0.2 eV (0.68 on average) were 29% off, and 100% had the right sign. So ωB97M-V missed our pass mark (tenfold, with differences under 50% off and 85% right in sign). No transition metal's rate was checked, nor the slowing at low pressure. These rates aren't in the simulation.", "Ni(CH2CHCH2)Cp": {"fastest_at_400_°C": "Ni(CH2CHCH2)Cp → NiHCp + CH2CCH2", "doubts": ["Some of these results are doubtful; see the notes after them."], "log10 of a ceiling on the calculated channels' forward rate per second at 200, 300 and 400 °C": {"ωB97M-V": [-7.3, -2.6, 0.7], "PBE0-D3(BJ)": [-8.6, -3.6, -0.2], "r²SCAN-D4": [-12.4, -6.8, -2.9], "ωB97M(2)": [-23.1, -15.6, -10.4], "CCSD(T)": [-15.0, -8.9, -4.7]}, "notes_on_the_results": {"doubts": ["The fastest channel, Ni(CH2CHCH2)Cp → NiHCp + CH2CCH2, needs a change of spin, so its real rate may be lower by many powers of ten.", "ωB97M-V's energy of Ni(CH2CHCH2)Cp → NiHCp + CH2CCH2 is 70 kJ/mol below CCSD(T)'s 337 (both electronic), so the main value is unsure.", "The energy of Ni(CH2CHCH2)Cp → NiHCp + CH2CCH2 by ωB97M(2) lies 97 kJ/mol outside the other functionals' 267 to 313 (all electronic). Either side may be wrong."]}}, "SiH4": {"fastest_at_400_°C": "SiH4 → SiH2 + H2", "doubts": ["This molecule is one of the check's. At 837 °C and high pressure, ωB97M-V's rate for single molecules is 7.4 times too slow."], "log10 of the calculated channels' forward rate per second at 200, 300 and 400 °C": {"ωB97M-V": [-13.9, -9.4, -6.3], "PBE0-D3(BJ)": [-14.8, -10.2, -6.9], "r²SCAN-D4": [-15.2, -10.5, -7.2], "ωB97M(2)": [-14.9, -10.2, -7.0], "CCSD(T)": [-14.4, -9.8, -6.7]}}, "H2": {"fastest_at_400_°C": "H2 → 2 H", "log10 of a ceiling on the calculated channels' forward rate per second at 200, 300 and 400 °C": {"ωB97M-V": [-39.8, -31.6, -25.8], "PBE0-D3(BJ)": [-38.0, -30.1, -24.5], "r²SCAN-D4": [-39.4, -31.3, -25.6], "ωB97M(2)": [-39.8, -31.6, -25.8], "CCSD(T)": [-40.2, -31.9, -26.1]}}}}, "simulated_growth": {"about": "Simulated every 25 °C. Growth is the metal's atoms a nm² in the last cycle, and counts from 0.15. It's unlimited, as in chemical vapour deposition, if it's over 30 or if a dose of the precursor by itself still deposits over a quarter as much after 200 to 1,900 s of it, on the shared steps, which lack any traps or routes that this cycle's add. That deposit may then still be changing, by tenfold or more. What one reactant deposits otherwise is named at about that share, and etching is a net loss of the metal. Such rates assume an endless supply of gas. Self-limited growth needn't be saturated, since the cycle may clear the residues that stop a reactant by itself. A window is where growth is self-limited, the metal's share of the deposit is within 9 at.% of the film's, the precursor doesn't go on depositing with its residues, and no foreign solid is named. One is named only if it's favoured at the end of every dose (in unlimited growth, of the precursor's), among the elements and the incomplete set of compounds, nearly all binary, that were calculated. The face also has to hold over one atom a nm² of each of its foreign elements, even if only in whole ligands, so a solid may be favoured within a window too. Of several, the one that gains most for each of its atoms is named, though another may be more stable. All four functionals put every checked deposition from a halide, a carbonyl or RuO4 too far uphill, by about half of its enthalpy's mean size, so a lack of growth, or etching, may be false even where they agree.", "doubt": "Any metal from the precursor by itself grows at this compound face's rates, though it would soon cover the face, so such growth may be false. As the precursor lands, a ligand already lets go of much of its hold on the metal, so its binding includes that, and its first barriers aren't those of the whole molecule. Whether a search finds such a form is partly chance, and can make similar precursors' binding differ by over 2 eV. The precursor's carbon has no sink in the model's main runs, so any that stays shuts the face, and limits the growth by assumption. A lack of deposition by the precursor alone, or a window's upper end, is therefore no sign that it's stable. In the other limit, if its carbon can also become graphite with no barrier, which may be too easy, the precursor alone first goes on depositing at 475 °C in rev-vdW-DF2. Only bare C atoms and chains become graphite, so any other fragments can jam the face, and delay that by over 100 K. Near or below the simulated amounts of Si*, DFT's layers rebuild the face or react, so their saturation is unsure, and a real face may go on reacting.", "rev-vdW-DF2": {"outcomes": {"50 to 250 °C": "self-limited growth, off the film's composition", "275 to 325 °C": "self-limited growth, off the film's composition, with solid SiC favoured", "350 to 650 °C": "self-limited growth, off the film's composition"}, "°C": [100, 150, 200, 250, 300, 350, 400], "Ni in a cycle": [4.5, 4.0, 2.7, 2.3, 2.5, 2.6, 2.4], "Si in a cycle": [9.1, 8.0, 5.4, 4.6, 5.1, 5.2, 4.8], "Ni from the precursor alone, with no sink for its carbon": [0.011, 0, 0, 0, 0, 0, 0], "Ni from the precursor alone, if its residues can form solids, and its carbon graphite, with no barrier": [0.011, 0, 0, 0, 0, 0, 0.0099], "C left in broken ligands by its first dose": [12, 15, 18, 19, 19, 20, 20]}, "r²SCAN+rVV10": {"outcomes": {"50 to 200 °C": "self-limited growth, off the film's composition", "225 to 325 °C": "self-limited growth, off the film's composition, with solid SiC favoured", "350 to 650 °C": "self-limited growth, off the film's composition"}, "°C": [100, 150, 200, 250, 300, 350, 400], "Ni in a cycle": [5.9, 6.3, 4.8, 3.6, 2.7, 2.9, 2.8], "Si in a cycle": [12, 13, 9.7, 7.1, 5.5, 5.8, 5.6], "Ni from the precursor alone, with no sink for its carbon": [0.0058, 0, 0, 0, 0, 0, 0], "Ni from the precursor alone, if its residues can form solids, and its carbon graphite, with no barrier": [0.0058, 0, 0, 0, 0, 0, 0.011], "C left in broken ligands by its first dose": [13, 14, 15, 17, 18, 19, 19]}, "optB88-vdW": {"outcomes": {"50 to 275 °C": "self-limited growth, off the film's composition", "300 °C": "self-limited growth, off the film's composition, with solid SiC favoured", "325 to 650 °C": "self-limited growth, off the film's composition"}, "°C": [100, 150, 200, 250, 300, 350, 400], "Ni in a cycle": [2.6, 2.8, 2.5, 2.8, 3.2, 3.0, 2.6], "Si in a cycle": [5.2, 5.5, 4.9, 5.5, 6.4, 6.0, 5.2], "Ni from the precursor alone, with no sink for its carbon": [0.014, 0, 0, 0, 0, 0, 0], "Ni from the precursor alone, if its residues can form solids, and its carbon graphite, with no barrier": [0.014, 0, 0, 0, 0, 0, 0.021], "C left in broken ligands by its first dose": [11, 15, 19, 21, 21, 21, 21]}, "RPBE": {"outcomes": {"50 to 650 °C": "self-limited growth, off the film's composition"}, "°C": [100, 150, 200, 250, 300, 350, 400], "Ni in a cycle": [2.0, 2.5, 2.1, 1.9, 1.9, 1.8, 1.7], "Si in a cycle": [4.0, 5.0, 4.2, 3.9, 3.8, 3.6, 3.4], "Ni from the precursor alone, with no sink for its carbon": [0.029, 0, 0, 0, 0, 0, 0], "Ni from the precursor alone, if its residues can form solids, and its carbon graphite, with no barrier": [0.029, 0, 0, 0, 0, 0, 0.0054], "C left in broken ligands by its first dose": [5.8, 9.4, 12, 11, 10, 10, 10]}, "rev-vdW-DF2, if every adsorbate crowds every other": {"50 to 375 °C": "no growth of Ni2Si", "400 to 425 °C": "no growth of Ni2Si; the precursor by itself deposits more if its residues can form Ni3C (which is unstable to its elements at 300 °C, and so stands for an impure film)", "450 to 500 °C": "no growth of Ni2Si", "525 °C": "no growth of Ni2Si; the precursor by itself deposits more if its residues can form Ni3C (which is unstable to its elements at 300 °C, and so stands for an impure film)", "550 °C": "no growth of Ni2Si", "575 to 600 °C": "no growth of Ni2Si; the precursor by itself deposits more if its residues can form Ni3C (which is unstable to its elements at 300 °C, and so stands for an impure film)", "625 to 650 °C": "no growth of Ni2Si"}}, "one_simulated_cycle": {"about": "Cycle 9 of rev-vdW-DF2's simulation at 225 °C, on each nm². Only the largest amounts are given.", "doses": [{"dose": "Ni(CH2CHCH2)Cp", "gases_given_off_less_taken_up": {"Ni(CH2CHCH2)Cp(g)": -2.4, "H2(g)": 2.2, "CpH(g)": 0.81, "CH3CHCH2(g)": 0.8}, "left_after_its_purge": {"Si*": 9.8, "cyclo[CCCHCHCH]*": 2.2, "CHCHC*": 1.6, "cyclo[CH(Si)CHCHCHCH]*": 0.94}, "change_in_solids": {"NiSi2(s)": 2.4, "NiSi(s)": 0.02}}, {"dose": "SiH4", "gases_given_off_less_taken_up": {"H2(g)": 8.3, "SiH4(g)": -4.8, "CpH(g)": 1.4, "CH3CHCH2(g)": 0.014}, "left_after_its_purge": {"Si*": 16, "cyclo[CCCHCHCH]*": 1.7, "CHCHC*": 1.6}, "change_in_solids": {"NiSi2(s)": 0.022, "NiSi(s)": -0.02}}, {"dose": "H2", "gases_given_off_less_taken_up": {"H2(g)": -3.4, "CH3CHCH2(g)": 1.6, "CpH(g)": 0.11, "cyclo[CH2CH2CH2CHCH](g)": 0.014}, "left_after_its_purge": {"Si*": 16, "cyclo[CCCHCHCH]*": 1.6}, "change_in_solids": {}}]}, "simulated_window_up_to_400_°C": {"rev-vdW-DF2": "none", "r²SCAN+rVV10": "none", "optB88-vdW": "none", "RPBE": "none", "agreement": "No functional has one.", "rev-vdW-DF2, if every adsorbate crowds every other": "none", "self-limited growth, without the window's other conditions": {"rev-vdW-DF2": "50 to 400 °C", "r²SCAN+rVV10": "50 to 400 °C", "optB88-vdW": "50 to 400 °C", "RPBE": "50 to 400 °C"}}}